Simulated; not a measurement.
{"formula": "Ba3(BO3)(PO4)", "space_group": "P6_3mc", "property": "surface energy and band edges", "of": {"face": "(1 0 -1 1)", "terminations": ["Ba, with O at 0.44 Å, BaO2 (out of BaO3) at 0.96 Å and O at 1.06 Å beneath it as cut", "O (out of BaO3), with Ba at 0.16 Å, O at 0.73 Å and P at 1.21 Å beneath it as cut"]}, "method": {"name": "r²SCAN on a slab", "program": "dft"}, "notes": ["Those differ slightly, which adds to the error of any difference between the runs, and can by itself fail a check.", "The cut isn't flat, but goes round some atoms.", "The cut breaks 23.4 Ba–O (2.54 to 3.19 Å) bonds per nm², for the two new faces together.", "The slab's two sides differ, so its energy and stress are their means, and any pair of numbers is in the order of the terminations.", "The slab is bare and stoichiometric. A learned potential (PET-OMat) chose its cut and starting positions, from which r²SCAN relaxed it, with its middle held.", "The remaining notes are on the crystal's structure and ground state.", "The gap in r²SCAN is typically 20 to 30% too narrow, by our tests."], "caution": "Some of these results are doubtful; see the notes after them.", "values": {"mean_surface_energy_J_per_m2": null, "ionisation_energy_eV": null, "electron_affinity_eV": null}, "structure": {"cell": {"a": 5.521, "c": 14.723}, "sites": [["Ba", "2a", 0, 0, 0], ["Ba", "2b", "1/3", "2/3", 0.1213], ["Ba", "2b", "1/3", "2/3", 0.8374], ["B", "2b", "1/3", "2/3", 0.4787], ["P", "2a", 0, 0, 0.2231], ["O", "2a", 0, 0, 0.3276], ["O", "6c", 0.1511, 0.8489, 0.6866], ["O", "6c", 0.4786, 0.5214, 0.478]], "relaxed_in": "r²SCAN", "starting_structure": "a calculated one from the Materials Project", "slab": {"atoms": 120, "thickness_A": 22.7, "surface_cell": {"a": 5.52, "b": 15.72, "gamma": 79.9}}}, "ground_state": {"method": "r²SCAN", "program": "dft", "energy_above_hull_meV_per_atom": 29, "magnetic_order": "none"}, "notes_on_the_results": {"notes": ["More than 3.5 Å below the face, neighbouring atoms move 1.8 Å against each other as the slab relaxes, so it may no longer be a piece of this crystal. So its figures are unreliable, and none is given as a value."], "on_the_method": {"known_error": "None applies, since it gives no value."}}, "run_times": {"this_property": ["The learned potential PET-OMat, first guess at the structure, which DFT may not use (24 atoms): 8 s on 4 vCPUs (Intel Xeon).", "The learned potential PET-OMat, screening and relaxations of candidate slabs, 5 runs: from 3.9 min (at most 128 atoms, 1 face) to 17 min (at most 128 atoms, 11 faces) on 16 vCPUs, summing to 36 min.", "r²SCAN single point, 2 runs (48 atoms, cell with vacuum): 39 s (16 k-points) and 1.7 min (100 k-points) on 16 vCPUs (AMD EPYC).", "r²SCAN single point, 6 runs (24 atoms): from 17 s (32 k-points) to 2.6 min (108 k-points) on 4 vCPUs (AMD EPYC), summing to 9.6 min.", "r²SCAN single point, 16 runs: from 26 s (24 atoms, 500 k-points) to 11 min (120 atoms, 40 k-points, cell with vacuum) on 16 vCPUs (AMD EPYC), summing to 77 min.", "r²SCAN relaxation in a fixed cell, 5 runs (cell with vacuum): from 1.8 min (72 atoms, 3 k-points, 10 steps) to 10 min (120 atoms, 21 k-points, 12 steps) on 16 vCPUs (AMD EPYC), summing to 21 min.", "r²SCAN single point with band energies (120 atoms, 40 k-points, bands at 18 k-points, cell with vacuum): 21 min on 16 vCPUs (AMD EPYC).", "r²SCAN single point with band energies (24 atoms, 32 k-points, bands at 1 k-point): 25 s on 4 vCPUs (AMD EPYC).", "HSE06 single point with band energies (24 atoms, 32 k-points, bands at 2 k-points): 46 s on 16 vCPUs (AMD EPYC).", "Together these used 43 vCPU-hours.", "These runs were for 5 cuts of its faces together."]}}